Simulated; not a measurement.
{"formula": "Nb3Cr3C", "space_group": "Fd-3m", "property": "electron–phonon coupling and superconductivity", "method": {"name": "An attempt at harmonic phonons and their coupling to the electrons by linear response in r²SCAN, without spin–orbit coupling, and then at the isotropic Eliashberg equations, with an assumed μ* of 0.13, the conventional value (arXiv:cond-mat/9604124), which we take at the phonons' root mean square energy", "program": "dft"}, "notes": ["The DFT code relaxed the crystal again in r²SCAN, where its volume is the same. Linear response gave its harmonic phonons and their coupling to the electrons, on a mesh that stands for a supercell 11 Å wide. The electrons' smearing of 0.4 eV, with which the phonons were calculated, can hide a weak charge-density wave. For the sums over the Fermi surface, the phonons and their coupling were interpolated onto a much denser mesh.", "The remaining notes are on the crystal's structure and ground state.", "r²SCAN puts the magnetic metals Cr, Fe and Co too low in energy beside many of their compounds, so one that has been made can seem unstable, most of all where that element is among its competing phases."], "caution": "Some of these results are doubtful; see the notes after them.", "structure": {"origin_choice": 2, "cell": {"a": 11.498}, "sites": [["Nb", "48f", 0.4326, 0.125, 0.125], ["Cr", "16c", 0, 0, 0], ["Cr", "32e", 0.2034, 0.2034, 0.2034], ["C", "16d", 0.5, 0.5, 0.5]], "relaxed_in": "r²SCAN", "starting_structure": "a calculated one from the Materials Project"}, "values": {"electron_phonon_coupling_lambda": null, "superconducting_temperature_K": null}, "ground_state": {"method": "r²SCAN", "program": "dft", "energy_above_hull_meV_per_atom": 139, "magnetic_order": "none"}, "notes_on_the_results": {"notes": ["No value is given. It is a semimetal or a poor metal, with a plasma energy of 1.0 eV in r²SCAN, whose few carriers depend too much on the functional and the mesh.", "The run's numbers follow all the same. They may be far off.", "Coupling: λ = 0.09, with 0.11 states per eV per atom at r²SCAN's Fermi level. The density of states is averaged over much less than 0.1 eV, and a mean over that range differs from it. The phonons that couple have a logarithmic mean of 24.1 meV and a root mean square of 29.5 meV, so λ⟨ω²⟩ = 79 meV². That product goes inversely as the mass of the atoms that move, so it weighs light atoms most, and compares the strength of scattering only between crystals of like masses. The highest phonon is 83.8 meV.", "Phonons under 22.8 meV give half of λ. By wavevector, the 24% of the zone that couples most strongly gives half. The three lowest of the 84 branches give 3%. By the atoms that move, Nb gives 0.05, Cr gives 0.03 and C gives 0.00.", "Transition: the isotropic Eliashberg equations give none down to 0.1 K with an assumed repulsion of μ* = 0.13, or even 0.10.", "The coupling makes the electrons 1 + λ = 1.09 times as heavy, and with that their heat capacity over the temperature is γ = 1.99 mJ/(mol K²) per formula unit. The bands alone give a plasma energy of E = 1.0 eV and a Fermi speed of v = 0.23 × 10⁶ m/s, in the mean over directions. With no isotropic transition, no gap, penetration depth or coherence length is given.", "With an eighth of the points on the mesh for the Fermi surface, λ comes out 7% lower. That is usually mostly the coarser mesh's own error, and no error bar. The full mesh's density of states is within 3% of the converged one. The phonons' own mesh wasn't refined. At q = (0.5, 0.5, 0.5) in the reciprocal axes of the cell that is given, where a distortion would double the primitive cell, the phonons are merely interpolated, so an instability there could be missed."], "on_the_method": {"known_error": "In our tests on 39 superconductors it gave 0.3 to 5.5 times the measured transition temperature, and typically 1.3 times, on 20 its λ was typically 1.5 times the value inferred from experiment, and a few metals that hardly superconduct, or don't, got transitions of up to 12 K. Those runs had passed the checks that this one failed."}}, "run_times": {"this_property": ["r²SCAN single point, 2 runs (28 atoms): 10 s (3×3×3 k-mesh) and 40 s (6×6×6 k-mesh) on 4 vCPUs (AMD EPYC).", "r²SCAN relaxation (28 atoms, 5×5×5 k-mesh, 2 steps): 10 s on 16 vCPUs (AMD EPYC).", "r²SCAN DFPT electron–phonon coupling with its ground state, Boltzmann resistivity and Eliashberg equations (28 atoms, 108 k-points, 4-point q-mesh, 2,048-point fine k- and q-mesh): 2.2 h on 60 vCPUs (Intel Xeon).", "Together these used 134 vCPU-hours."]}}